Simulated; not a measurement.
{"formula": "MnSc2VO6", "space_group": "P1", "property": "lattice thermal conductivity", "of": {"temperature_K": 600}, "method": {"name": "the phonons' Boltzmann equation with three-phonon, four-phonon and isotope scattering but none by spins, and wave-like tunnelling between branches, on forces from r²SCAN+U", "program": "The DFT code, phono3py 4.13 and FourPhonon 1.3, with our own scripts for the force constants", "known_error": "In our test of r²SCAN near 300 K on 7 crystals with such strongly damped phonons, it was typically a factor of 1.4 from the measured value, and mostly too low. None of those was a metal or a magnet, or held hydrogen."}, "notes": ["The crystal is taken as perfectly ordered, and any mixing of its elements on one kind of site, as in a solid solution, would usually lower the conductivity, and greatly if their masses differ widely.", "The conductivity is a mean over directions, for the perfect lattice as it is at 0 K, whether or not that survives to this temperature.", "The force constants were fitted to the forces in 142 randomly displaced supercells, with Born charges found by perturbation theory with PBEsol+U, on the crystal as relaxed in that, with a U of 3.9 eV on Mn and 2.4 eV on V.", "The forces are those of the antiferromagnetic state that was calculated, at 0 K. Heat that the spins carry is left out, and so is their scattering of phonons. That scattering would lower the lattice's part, above all where the spins are disordered. In our test at 300 K, MnF₂, MnO and MnTe, and NiO and Fe₂O₃ with a U, came out at 0.7 to 1.4 times their measured conductivities, but Cr₂O₃ at 3.4 times.", "The strongest bonds set the cubic forces' share, which says little of a loosely held atom.", "The carriers' medians are weighted by the heat that each mode carries, and that of the free path needn't be the product of the other two. These medians follow whichever modes still carry the heat, so more scattering can raise them.", "Branches are counted from the lowest at each wavevector.", "The phonons' mesh has 1,089 wavevectors, and a listed mode's share of the heat is that of all its equivalent wavevectors together. The modes nearest Γ also stand for the longer waves that the mesh misses, so their shares, and those of the lowest frequencies, depend on the mesh.", "Tunnelling between branches is in the conductivity, and is left out of the shares of the heat and of the medians.", "An element's sites are numbered in the order in which the structure lists them.", "The heat capacity and the diffusivity too are the vibrations' alone.", "Wavevectors q are in the reciprocal axes of the conventional cell.", "The remaining notes are on the crystal's structure and ground state.", "In our tests on oxides, the gap in r²SCAN with a U missed measured ones by 0.5 eV on average, and was about as often too wide as too narrow.", "r²SCAN+U can choose the wrong magnetic order, or give one to a crystal that really has none."], "caution": "Some of these results are doubtful; see the notes after them.", "structure": {"cell": {"a": 5.204, "b": 5.241, "c": 5.567, "alpha": 61.95, "beta": 62.65, "gamma": 60.47}, "sites": [["Mn", "1a", 0, 0, 0], ["Sc", "1a", 0.2139, 0.2097, 0.3533], ["Sc", "1a", 0.7119, 0.7239, 0.8461], ["V", "1a", 0.5074, 0.5161, 0.4639], ["O", "1a", 0.1297, 0.788, 0.6538], ["O", "1a", 0.3194, 0.6021, 0.1805], ["O", "1a", 0.4046, 0.1402, 0.659], ["O", "1a", 0.5982, 0.9034, 0.1695], ["O", "1a", 0.7659, 0.4277, 0.6476], ["O", "1a", 0.8923, 0.3235, 0.1731]], "relaxed_in": "r²SCAN+U (U = 1.7 eV on Mn and 1 eV on V)", "starting_structure": "a calculated one from the Alexandria database"}, "values": {"conductivity_W_per_m_K": 3.9, "conductivity_by_axis_W_per_m_K": {"a": 4.1, "b": 3.9, "c": 3.8}, "principal_conductivities_W_per_m_K": [3.6, 3.8, 4.2], "isotopically_pure_conductivity_W_per_m_K": 3.9, "conductivity_in_100_nm_grains_W_per_m_K": 3.1, "conductivity_by_axis_within_one_100_nm_grain_W_per_m_K": {"a": 3.3, "b": 3.1, "c": 3.0}, "frequency_below_which_heat_is_carried_in_100_nm_grains_cm-1": {"50%": 91, "90%": 227}, "percent_of_heat_by_the_lowest_three_branches_in_100_nm_grains": 79, "lattice_thermal_diffusivity_mm2_per_s": 1.1, "isochoric_heat_capacity_MJ_per_m3_K": 3.46, "heat_carriers": {"median_free_path_nm": 20, "median_speed_km_per_s": 4.0, "median_lifetime_ps": 4.3, "percent_of_heat_capacity_that_carries_half_the_heat": 0.45}, "frequency_below_which_heat_is_carried_cm-1": {"50%": 74, "90%": 196}, "percent_of_heat_by_frequency_cm-1": {"0 to 50": 21, "50 to 100": 46, "100 to 150": 18, "150 to 200": 6, "200 to 250": 3, "250 to 300": 2, "over 300": 5}, "percent_of_heat_by_branch": {"1": 25, "2": 34, "3": 26, "4": 2, "5": 2, "6": 2, "7 to 30": 9}, "modes_that_carry_the_most_heat": [{"branch": 3, "at": "q = (0, 0, 1/9)", "equivalent_wavevectors": 2, "frequency_cm-1": 58, "speed_km_per_s": 7.2, "lifetime_ps": 13, "percent_of_heat": 2.8}, {"branch": 3, "at": "q = (1/11, 0, 0)", "equivalent_wavevectors": 2, "frequency_cm-1": 59, "speed_km_per_s": 8.2, "lifetime_ps": 10, "percent_of_heat": 2.7}, {"branch": 3, "at": "q = (1/11, 1/11, 1/9)", "equivalent_wavevectors": 2, "frequency_cm-1": 63, "speed_km_per_s": 8.2, "lifetime_ps": 9.6, "percent_of_heat": 2.7}, {"branch": 3, "at": "q = (0, 1/11, 0)", "equivalent_wavevectors": 2, "frequency_cm-1": 56, "speed_km_per_s": 7.9, "lifetime_ps": 11, "percent_of_heat": 2.6}, {"branch": 1, "at": "q = (1/11, 1/11, 0)", "equivalent_wavevectors": 2, "frequency_cm-1": 34, "speed_km_per_s": 4.4, "lifetime_ps": 31, "percent_of_heat": 2.3}, {"branch": 2, "at": "q = (1/11, 1/11, 0)", "equivalent_wavevectors": 2, "frequency_cm-1": 37, "speed_km_per_s": 4.4, "lifetime_ps": 29, "percent_of_heat": 2.1}, {"branch": 2, "at": "q = (1/11, 0, 1/9)", "equivalent_wavevectors": 2, "frequency_cm-1": 38, "speed_km_per_s": 4.2, "lifetime_ps": 26, "percent_of_heat": 1.8}, {"branch": 1, "at": "q = (0, 1/11, 1/9)", "equivalent_wavevectors": 2, "frequency_cm-1": 36, "speed_km_per_s": 4.1, "lifetime_ps": 28, "percent_of_heat": 1.7}], "heat_capacity_weighted_anharmonic_linewidth_percent_of_frequency": 4.9, "cubic_forces_at_classical_thermal_displacements_percent_of_harmonic": 23, "four_phonon_percent_of_heat_carrying_phonons_scattering": 9, "tunnelling_percent_of_conductivity": 20}, "ground_state": {"method": "r²SCAN+U", "program": "dft", "energy_above_hull_meV_per_atom": 46, "magnetic_order": "antiferromagnetic"}, "notes_on_the_results": {"notes": ["The direction of the lowest principal value lies 43° from the normal to a and c.", "The conductivity would be 8% higher without four-phonon scattering, and unchanged in the relaxation-time approximation.", "Our own correction for the longest sound waves, which phono3py's mesh samples poorly, gives 13% of the conductivity.", "The grains' walls are taken to scatter every phonon. The conductivity in grains includes 0.79 W/(m K) of tunnelling, which was calculated again with the walls' scattering added to the modes' widths. The values by axis within one grain include tunnelling.", "Tunnelling isn't calculated again for the mean values without four-phonon scattering and with one isotope of each element, but is held at 0.78 W/(m K).", "By the fitted force constants, the lowest optical mode at Γ is 158 cm⁻¹, with 62% of its kinetic energy on Mn, 16% on Sc (11% on Sc2) and 13% on O; and the lowest mode of the waves that double the cell, at q = (1/2, 1/2, 1/2), is 110 cm⁻¹, with 30% of its kinetic energy on Mn, 27% on O, 26% on Sc (16% on Sc2 and 10% on Sc1) and 17% on V. A mode can be low because its atoms are heavy, so these shares needn't show which atom is held most loosely.", "At 600 K its phonons are strongly damped. Heat then also shifts their frequencies, which is left out, and can change the value by a third or more.", "A separate calculation of its harmonic spectrum, by frozen waves, found no imaginary mode at its own wavevectors."]}, "run_times": {"this_property": ["Drawing of randomly displaced supercells: 4 s on 4 vCPUs (AMD EPYC).", "r²SCAN+U single point, 146 runs (spin-polarised): from 34 s (80 atoms, 2×2×2 k-mesh) to 6.0 min (100 atoms, 9 k-points) on 16 vCPUs (AMD EPYC), summing to 3.6 h.", "PBEsol+U single point, 4 runs (20 atoms, spin-polarised): from 11 s (24 k-points, light settings) to 24 s (48 k-points) on 4 vCPUs (AMD EPYC), summing to 76 s.", "PBEsol+U single point (20 atoms, 168 k-points, spin-polarised): 26 s on 16 vCPUs (AMD EPYC).", "PBEsol+U search for the lowest filling of the orbitals, 2 runs (20 atoms, 12 k-points, spin-polarised, light settings): 9 to 40 s each on 4 vCPUs (AMD EPYC).", "PBEsol+U relaxation (20 atoms, 48 k-points, spin-polarised, 7 steps): 19 s on 16 vCPUs (AMD EPYC).", "PBEsol+U single point with band energies, 3 runs (20 atoms, 168 k-points, spin-polarised): from 21 s (bands at 15 k-points) to 41 s (bands at 156 k-points) on 16 vCPUs (AMD EPYC), summing to 92 s.", "PBEsol+U DFPT permittivity and Born charges with their ground state (20 atoms, 96 k-points, further k-points of its own for the field's response, spin-polarised): 84 s on 16 vCPUs (AMD EPYC).", "phono3py and FourPhonon, phonon Boltzmann transport with three-phonon scattering and randomly sampled four-phonon processes, after a fit of force constants to given forces (10 atoms, 1,089 three-phonon q-points): 31 min on 16 vCPUs (AMD EPYC).", "Together these used 68 vCPU-hours."]}}